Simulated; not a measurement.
{"formula": "La2CuCoO6", "space_group": "P2_1/c", "property": "relaxed structure and formation energy", "method": {"name": "r²SCAN+U (U = 2.3 eV on Co)", "program": "dft", "known_error": "On oxides and halides with a U in our tests, it missed measured formation enthalpies by 0.03 eV per atom and volumes by 1% on average. Its competing phases and elements may have used any of our builds. Put on one zero, their energies agreed within 0.13 meV per atom in nine of ten, but about one magnetic run in fifty ended in another state."}, "notes": ["A learned potential took the relaxation's first steps, and DFT finished it. No distortion of lower symmetry was looked for, except any that an order of spins or orbitals brings, so the crystal may be unstable against one.", "The hull is built from a list of measured and predicted phases of these elements, in the same method. Most of those were relaxed by a learned potential and then loosely by DFT, which in a few left the potential's cell as it was.", "The energies of the metals with a U, and of O₂, F₂ and Cl₂, each have a shift that is fitted to measured formation enthalpies.", "A label such as O1 counts that element's sites, in the structure's order.", "Through its 9 O, La shares faces with 1 Cu and 1 Co, edges with 6 La, 3 Cu and 3 Co, and corners with 6 La. Through its 6 O, Cu shares faces with 2 La, edges with 6 La, and corners with 6 Co. Through its 6 O, Co shares faces with 2 La, edges with 6 La, and corners with 6 Cu.", "The formation energy is relative to double hcp La, fcc Cu, Co's fitted energy and O₂'s fitted energy.", "r²SCAN binds monovalent Cu in oxides too weakly against divalent Cu and the metal, by about 0.1 eV for each Cu atom in our test against measurement. So it makes Cu₂O unstable against CuO and Cu, though the real one is stable.", "r²SCAN+U can choose the wrong magnetic order, or give one to a crystal that really has none."], "caution": "Some of these results are doubtful; see the notes after them.", "structure": {"cell": {"a": 5.526, "b": 5.42, "c": 9.544, "beta": 125.2}, "sites": [["La", "4e", 0.2535, 0.0196, 0.7501], ["Cu", "2a", 0, 0, 0], ["Co", "2d", 0.5, 0, 0.5], ["O", "4e", 0.1819, 0.0042, 0.249], ["O", "4e", 0.2653, 0.7253, 0.0347], ["O", "4e", 0.308, 0.2308, 0.0365]], "relaxed_in": "r²SCAN+U (U = 2.3 eV on Co)", "before_relaxation": {"source": "a calculated one from the Alexandria database", "space_group": "P2_1/c", "cell": {"a": 5.523, "b": 5.499, "c": 9.523, "beta": 125.26}, "sites": [["La", "4e", 0.2565, 0.0315, 0.7505], ["Cu", "2a", 0, 0, 0], ["Co", "2d", 0.5, 0, 0.5], ["O", "4e", 0.1873, 0.0094, 0.257], ["O", "4e", 0.2645, 0.715, 0.0373], ["O", "4e", 0.3235, 0.2265, 0.0374]]}}, "values": {"formation_energy_eV_per_atom": -2.448, "energy_above_hull_meV_per_atom": 2, "band_gap_eV": 0.63, "gap_is_direct": false, "least_direct_gap_eV": 1.06, "density_g_per_cm3": 7.06, "volume_Å3_per_atom": 11.68, "magnetic_order": "ferrimagnetic", "kind_of_order_is_decided_in_this_method": true, "net_moment_μB_per_formula_unit": 2.0, "dimensions_of_bonding": 3, "is_polar": false, "nearest_neighbours_Å": {"Co–O": 1.94, "Cu–O": 1.97, "La–O": 2.41}, "neighbours": {"La": "9 O at 2.41 to 2.87 Å [3 more O at 3.12 to 3.13 Å]", "Cu": "6 O (2 at 1.97 and 4 at 1.98 Å) [CuO₆ octahedron]", "Co": "6 O (2 at 1.94, 2 at 1.95 and 2 at 1.99 Å) [CoO₆ octahedron]", "O1": "1 Cu at 1.98 Å, 1 Co at 1.99 Å (Cu–O–Co 158°) and 3 La (1 at 2.41, 1 at 2.61 and 1 at 2.87 Å)", "O2": "1 Co at 1.94 Å, 1 Cu at 1.98 Å (Co–O–Cu 161°) and 3 La (1 at 2.48, 1 at 2.63 and 1 at 2.81 Å)", "O3": "1 Co at 1.95 Å, 1 Cu at 1.97 Å (Co–O–Cu 161°) and 3 La (1 at 2.48, 1 at 2.60 and 1 at 2.81 Å)"}, "shortest_distances_of_other_pairs_Å": {"La–Co": 3.25, "La–Cu": 3.25, "La–La": 3.84, "Cu–Co": 3.87}, "lowest_mixture_of_other_formulas": [{"formula": "LaCoO3", "space_group": "R-3c", "share_of_atoms": 0.5, "formation_energy_eV_per_atom": -2.546, "structure_is_from": "the Materials Project"}, {"formula": "LaCuO3", "space_group": "R-3c", "share_of_atoms": 0.5, "formation_energy_eV_per_atom": -2.355, "structure_is_from": "the Materials Project"}], "energy_above_that_mixture_meV_per_atom": 2}, "notes_on_the_results": {"notes": ["Another structure of this formula, one from our own calculations in space group R-3, lies 1 meV per atom above the crystal, which counts as a tie, and has nearly the same volume.", "The relaxed crystal is itself among the listed phases, one from Alexandria.", "Occupations of the d shells' natural orbitals, out of 1 for each spin, with U = 2.3 eV on Co: Co, majority 1.00 × 3, 0.96, 0.95 and minority 0.99, 0.40, 0.35, 0.14, 0.13.", "The electrons with a U may settle in several states, and this is the lowest that a search found in this cell.", "The band gap is indirect, from the zone-boundary point k = (0.5, 0, 0) to Γ. Both edges of the gap belong to the majority spin. The least direct gap within one spin lies at the zone-boundary point k = (0.5, 0, 0). Here k is in the reciprocal axes of the conventional cell.", "The crystal has moments on Cu, which has no U, and in our tests on such compounds the gap in r²SCAN+U was typically a third of HSE06's."]}, "run_times": {"relaxation_and_ground_state": ["The learned potential PET-OMat, first guess at the structure, which DFT may not use (20 atoms): 10 s on 4 vCPUs (Intel Xeon).", "r²SCAN+U single point (20 atoms, 36 k-points, spin-polarised): 4.4 min on 4 vCPUs (AMD EPYC).", "r²SCAN+U single point, 3 runs (spin-polarised, light settings): from 30 s (20 atoms, 90 k-points) to 2.9 min (40 atoms, 48 k-points) on 16 vCPUs (AMD EPYC), summing to 5.6 min.", "r²SCAN+U search for the lowest filling of the orbitals, 2 runs (20 atoms, 12 k-points, spin-polarised, light settings): 28 s to 6.4 min each on 4 vCPUs (AMD EPYC).", "r²SCAN+U single point, 5 runs (20 atoms): from 13 s (24 k-points, spin-polarised, light settings) to 33 s (36 k-points, spin-polarised) on 4 vCPUs (AMD EPYC), summing to 1.8 min.", "r²SCAN+U single point, 22 runs (spin-polarised): from 13 s (20 atoms, 96 k-points, light settings) to 4.5 min (80 atoms, 32 k-points, light settings) on 16 vCPUs (AMD EPYC), summing to 23 min.", "r²SCAN+U relaxation, 3 runs (spin-polarised): from 34 s (20 atoms, 90 k-points, 6 steps) to 3.7 min (40 atoms, 105 k-points, 6 steps) on 16 vCPUs (AMD EPYC), summing to 5.5 min.", "r²SCAN+U single point with band energies, 3 runs (20 atoms, 180 k-points, spin-polarised): from 34 s (bands at 65 k-points) to 52 s (bands at 182 k-points) on 16 vCPUs (AMD EPYC), summing to 2.0 min.", "Together these used 11 vCPU-hours."]}}